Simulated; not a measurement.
{"formula": "Hf2Pd2AlSb", "space_group": "I-42d", "property": "electronic permittivity and Born charges", "method": {"name": "HSE06 perturbation theory, with the ions held, on the structure from r²SCAN", "program": "dft", "known_error": "In our tests of HSE06 on 19 crystals without moments, the electronic permittivity was typically 2% from the measured one, and at worst 35% too low."}, "notes": ["The structure's stability wasn't tested in HSE06.", "The values leave out spin–orbit coupling.", "The remaining notes are on the crystal's structure and ground state.", "In an intermetallic compound, boride, carbide or silicide of a transition metal, the gap in r²SCAN can be too wide as well as too narrow."], "caution": "Some of these results are doubtful; see the notes after them.", "values": {"electronic_permittivity": null, "refractive_index": null, "principal_refractive_indices": null, "birefringence": null, "reflectance_below_the_gap": null, "electronic_polarisability_Å3_per_formula_unit": null, "electronic_permittivity_tensor": null, "born_charges_e": null}, "structure": {"cell": {"a": 6.245, "c": 12.492}, "sites": [["Hf", "8c", 0, 0, 0.2449], ["Pd", "8d", 0.2425, 0.25, 0.125], ["Al", "4a", 0, 0, 0], ["Sb", "4b", 0, 0, 0.5]], "relaxed_in": "r²SCAN", "starting_structure": "a calculated one from the Open Quantum Materials Database"}, "ground_state": {"method": "r²SCAN", "program": "dft", "energy_above_hull_meV_per_atom": 0, "magnetic_order": "none"}, "notes_on_the_results": {"notes": ["The numbers that follow are only as calculated, and are too unsure to count as results. The response to a field didn't converge with the k-points of our usual mesh, and no finer one was run.", "Electronic permittivity ε∞, with the ions held: 15.90 in the plane of a and b and 16.02 along c, with a mean of 15.94. Well below the gap and above the vibrations, the mean gives a refractive index of 3.993, and the birefringence is 0.016, with the higher index for a field along c.", "Born charges in e, as means over directions: Hf +2.83 (principal values +2.40, +2.84 and +3.25), Pd −3.50 (principal values −4.05, −3.51 and −2.95), Al +0.97, Sb +0.38.", "Where the gap without exact exchange is narrow or closed, as it is here, HSE06's electronic permittivity can be far off."]}, "run_times": {"this_property": ["HSE06 single point (12 atoms, 32 k-points): 39 s on 16 vCPUs (Intel Xeon).", "HSE06 DFPT permittivity and Born charges with their ground state (12 atoms, 32 k-points): 24 min on 16 vCPUs (Intel Xeon).", "Together these used 6.5 vCPU-hours."]}}